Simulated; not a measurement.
{"title": "Selective deposition: binding and first reactions of iPrOH [isopropanol] on amorphous Si₃N₄ with 4.3 NH₂ and 4.3 NH per nm²", "notation": "A star marks what is bound to the surface.", "series": [{"series": "Selective deposition: iPrOH [isopropanol] on each surface", "what_changes": "the surface"}, {"series": "Selective deposition: each inhibitor on amorphous Si₃N₄ with 4.3 NH₂ and 4.3 NH per nm²", "what_changes": "the inhibitor"}], "method": {"slab": "The slab was cut from a glass that learned NEP potentials quenched from the melt, and that r²SCAN+rVV10 relaxed to zero stress. Its lower part is held, and the cut bonds there are capped with H. The learned PET-MAD-S 1.6 annealed both the glass and the slab's top, and r²SCAN+rVV10 then chose among several forms. For this record DFT relaxed all but the 39 held atoms of the slab's 105 (Si₃₁N₄₆H₂₈), in a periodic cell of 10.73 by 10.87 Å at 87° (1.16 nm²) that is 27.5 Å high.", "dft": "Plane-wave PAW DFT, with a cutoff of 540 eV (around which the plane waves fade out), the Γ point alone, Gaussian smearing of 0.01 eV and a dipole correction. Each gas is one molecule in a box, at the same cutoff. Structures were converged on r²SCAN+rVV10's own forces, to 0.03 eV/Å unless a doubt says otherwise, by our optimiser, in which a learned potential only chooses the next point. Each energy is then a single point with a search for lower electronic states, magnetic ones included. The values in HSE06-D3(BJ), optB88-vdW, rev-vdW-DF2 and ωB97M-V are such single points on r²SCAN+rVV10's structures, and not those methods' own minima or saddles. The values on a finer k-mesh are single points on the same structures.", "search_for_poses": "Poses of the whole molecule were proposed by the learned potential PET-MAD-S 1.6.0 and another learned potential, from 240 starts and by brief heating. DFT relaxed 6 of the lowest. The bound state is the lowest that stayed whole, of those and of the reactions' own starts, and a lower one may exist.", "search_for_reactions": "The sorts of reaction were chosen by rule, from the molecule's groups and the face's sites. Each was searched with the potential PET-MAD (PET-MAD-S 1.6, learned from r²SCAN without spin), with D3(BJ) added, from many docked starts at a few sites of each kind and from the lowest poses, by climbing from half-made bonds and by driving them. A second search with a learned potential proposed further paths. DFT followed the likeliest paths of the likeliest sorts, going by their tops and by how firmly their products are held. A product is its own path's, and a lower one may lie at another site. A saddle has a negative curvature in DFT, and was followed down on both sides. No barrier was searched for between the gas, the bound state and a path's own start. A lower path, or another reaction altogether, may exist.", "warnings": "The optimiser's points go through the program's interface for dynamics, which can warn of a trajectory's energy whenever the search jumps to an unrelated structure. A real change of electronic state at a given structure shows against its single point, and is then listed as a doubt.", "states": "All of these are r²SCAN+rVV10's, unless a key names another method. An atom's number is its place in the cell, and a bonded neighbour is any atom within about 1.3 times the sum of the covalent radii, which at a saddle can be a mere contact. Energies count from the surface before the step, with any arriving gas far away. An imaginary wavenumber is from DFT's curvature along a direction that the optimiser's model gave, so its size is a lower limit. A slab's gap and edges are those of the whole thin slab at its k-points, surface states and underside included, so they aren't the material's own. Where a molecule has no bound empty level, its LUMO is a state of its box. The dipole is the whole cell's, and is positive where its positive end is on top. Lists of vibrations hold the other atoms still, and so can give a smaller imaginary one. Positions are those of the molecule and the atoms that hold it, with the vacuum along +z."}, "known_errors": ["This method's transition states missed our check against measurements: r²SCAN+rVV10 put 18 of 19, mostly of small molecules on silicon and metals, lower against the gas than experiments do, and was off by 0.38 eV on average (76% of their mean size, or 3.7 decades in a rate at 250 °C), and rev-vdW-DF2 by 0.30 eV (59%). A second check judged r²SCAN+rVV10's mean errors by pass marks that we fixed beforehand. Its measurements are mostly of small molecules, and its desorptions mostly of weakly bound ones, near 200 K. The 55 free-energy barriers to desorption from metals were 22% off, mostly too high, which passes, but is no better than guessing one value for all (rev-vdW-DF2 was 30% off, mostly too low, and misses). Without Au and Ag r²SCAN+rVV10's error is 32%, which would miss. The 31 on bare oxides and graphite were 18% off, which passes (rev-vdW-DF2 was 29% off, and misses). The 20 prefactors of desorption were 1.5 decades off, mostly too high, which only just passes, but is no better than guessing one value for all. The 16 free-energy barriers to a first reaction on metals were 26% off, mostly too low, which misses (rev-vdW-DF2 was 26% off, mostly too low, and misses). The 14 free-energy barriers to a layer's decomposition on metals were 51% off, mostly too high, which misses, and is no better than guessing one value for all (rev-vdW-DF2 was 50% off, and misses). The worst was four times too high, in a perfect layer that left its fragments no free site, and 3 more layers gave no value. The 10 chances that a precursor reacts at a collision were 4.2 decades off, too high in 8, which misses, and is no better than guessing one value for all (rev-vdW-DF2 was 4.0 decades off, too high in 8, and misses). About half of those references are our estimates from the dose that saturates a face, whereas the calculation is for its best site. The 12 chances that H₂ or CH₄ reacts at a collision with a metal were 1.6 decades off, too high in 12, which passes (rev-vdW-DF2 was 1.0 decades off, too high in 10, and passes). The 43 full layers' densities were 27% off, which misses. On metals the outcome was right for 42 of 43 molecules that react on heating, and 18 of 27 that leave whole, which misses. Another 5 of its slowest cases hadn't ended. No rate was checked for a precursor of Mo, Ru or Hf, on a native oxide, or for any precursor on a layer.", "In r²SCAN+rVV10, 39 bound states moved by 0.02 eV on average (1% of the binding), and by 0.2 eV at most. The tops of 34 fastest reactions moved by 0.11 eV (11% of the barrier): four were lower by 0.1 to 0.5 eV, and three were higher, the worst by 0.8 and 1.2 eV. Once a slower reaction's top fell by 0.5 eV, which made it the fastest. Both searches share their potentials and their rules for sites, so they can miss the same path.", "Outside the rates, energies are electronic ones, extrapolated to no smearing, with no zero-point, thermal or entropy terms and no spin–orbit coupling. They hold for this slab and coverage, and the slab's size wasn't varied for this case.", "The face is one ideal slab, without steps, defects or impurities other than any that its description names, and it carries one such molecule in each cell.", "These are calculated steps on ideal slabs, and no forecast of whether or where a film grows, even where the methods agree. A rule that we built on such steps called 22 of 50 published cases of selective deposition rightly (44%), where always saying “no selectivity” gets 25.", "The Si₃N₄ slab isn't in its lowest form. The values here count from the slab as it was prepared, unless they say otherwise."], "doubts": ["This is one patch of 1.2 nm² of one glass, whose sites differ from each other and from other patches'. Its top has tetrahedra that share an edge, which may be unusually reactive."], "binding": {"value": {"quantity": "adsorption energy, which is negative where it binds. With its sign turned it's the barrier to desorption, if none lies in the way of adsorption", "eV": {"r²SCAN+rVV10": -0.91, "HSE06-D3(BJ)": -0.92, "optB88-vdW": -0.95, "rev-vdW-DF2": -0.84, "ωB97M-V": -0.89, "r²SCAN+rVV10 on a finer k-mesh": -0.91}, "agreement": "The slab's 5 methods with dispersion agree on the sign, and span 0.11 eV, or 12% of r²SCAN+rVV10's value."}, "relaxed_poses_above_the_lowest_in_r²SCAN+rVV10_eV": "0.00, 0.00, 0.00, 0.01, 0.01, 0.03. These are the relaxations' own energies, before any search for a lower magnetic state.", "held_by": "1 hydrogen bond between its H and the face's N and 2 hydrogen bonds between its O and the face's H", "shortest_distances_Å": {"its H to the face's N": 1.92, "its O to the face's H": 1.97}, "states": {"the surface alone": {"bonded_neighbours_Å": {"N72": "H90 1.01, Si69 1.74, Si59 1.75", "H87": "N68 1.01"}, "bader_charges_e": {"N72": -1.96, "H87": 0.39}, "gap_eV": {"r²SCAN+rVV10": 3.77, "HSE06-D3(BJ)": 4.4}, "band_edges_from_the_vacuum_eV": {"r²SCAN+rVV10": {"highest_filled": -4.53, "lowest_empty": -0.76}, "HSE06-D3(BJ)": {"highest_filled": -5.15, "lowest_empty": -0.75}}, "dipole_e_Å": 0.48}, "the free molecule": {"bonded_neighbours_Å": {"O109": "H117 0.96, C107 1.43", "H117": "O109 0.96"}, "bader_charges_e": {"O109": -1.11, "H117": 0.55}, "homo_lumo_gap_eV": {"r²SCAN+rVV10": 6.31, "HSE06-D3(BJ)": 6.9}}, "the bound molecule": {"bonded_neighbours_Å": {"N72": "H90 1.01, Si69 1.76, Si59 1.77", "H87": "N68 1.02", "O109": "H117 0.99, C107 1.43", "H117": "O109 0.99"}, "bader_charges_e": {"N72": -1.93, "H87": 0.46, "O109": -1.18, "H117": 0.6, "sum over the atoms from the gas": -0.03}, "gap_eV": {"r²SCAN+rVV10": 3.92, "HSE06-D3(BJ)": 4.57}, "dipole_e_Å": 0.4}}, "vibrations": {"method": "r²SCAN+rVV10, harmonic, with imaginary wavenumbers written as negative", "moving_atoms": "C3H11NO", "zero_point_energy_less_the_reactants_eV": 0.05, "wavenumbers_per_cm": [3542, 3361, 3295, 3244, 3104, 3094, 3093, 3087, 3016, 3011, 2962, 1503, 1498, 1479, 1474, 1456, 1397, 1382, 1361, 1339, 1213, 1179, 1146, 1135, 1126, 986, 962, 939, 921, 848, 822, 760, 694, 686, 664, 556, 487, 437, 371, 343, 276, 231, 141, 116, 81, 42, 35, 20]}, "positions_Å": "Si59 -0.09 8.55 12.38; N68 -2.88 11.11 12.86; Si69 2.14 9.36 12.83; N72 0.83 8.81 13.87; H87 -2.34 10.98 13.72; H90 0.97 8.08 14.56; C106 -2.92 10.50 16.47; C107 -1.59 9.87 16.12; C108 -0.67 9.75 17.32; O109 -0.98 10.69 15.11; H110 -2.77 11.53 16.82; H111 -3.58 10.52 15.60; H112 -3.42 9.94 17.27; H113 -1.77 8.88 15.69; H114 0.30 9.34 17.03; H115 -0.50 10.74 17.77; H116 -1.10 9.10 18.09; H117 -0.29 10.14 14.68"}, "reactions": [{"sort": "scission of its O–H bond", "equation": "iPrOH → OiPr* + H*, by O–H scission, opening one of the face's Si–N bonds", "reacting_bonds": {"where_the_path's_search_began": "with the molecule's H brought to an NH bonded to two Si, and its O to a Si atom bonded to four N and one Si, across the bond between those", "bonds_to_form": ["H117–N72", "O109–Si59"], "bonds_to_break": ["O109–H117", "N72–Si59"]}, "outcome": "One saddle was found on the path.", "values": [{"quantity": "barrier, from the bound molecule to the highest saddle", "eV": {"r²SCAN+rVV10": 1.32, "HSE06-D3(BJ)": 1.4, "optB88-vdW": 1.28, "rev-vdW-DF2": 1.27, "ωB97M-V": 1.37, "r²SCAN+rVV10 on a finer k-mesh": 1.31}, "agreement": "The slab's 5 methods with dispersion span 0.13 eV, or 10% of r²SCAN+rVV10's value."}, {"quantity": "energy of the highest saddle, from the reactants apart", "eV": {"r²SCAN+rVV10": 0.41, "HSE06-D3(BJ)": 0.48, "optB88-vdW": 0.33, "rev-vdW-DF2": 0.42, "ωB97M-V": 0.49, "r²SCAN+rVV10 on a finer k-mesh": 0.4}, "agreement": "The slab's 5 methods with dispersion agree on the sign, and span 0.16 eV, or 39% of r²SCAN+rVV10's value."}, {"quantity": "reaction energy with all the products on the surface, from the reactants apart", "eV": {"r²SCAN+rVV10": -1.16, "HSE06-D3(BJ)": -1.03, "optB88-vdW": -1.2, "rev-vdW-DF2": -1.02, "ωB97M-V": -1.14, "r²SCAN+rVV10 on a finer k-mesh": -1.16}, "agreement": "The slab's 5 methods with dispersion agree on the sign, and span 0.18 eV, or 16% of r²SCAN+rVV10's value."}], "states": [{"state": "the path's start", "is": "a minimum", "energy_eV": -0.91, "lengths_Å": {"H117–N72": 1.92, "O109–Si59": 3.59, "O109–H117": 0.99, "N72–Si59": 1.77}, "bonded_neighbours_Å": {"Si59": "N55 1.69, N49 1.71, N50 1.72, N72 1.77, Si69 2.42", "N72": "H90 1.01, Si69 1.76, Si59 1.77", "O109": "H117 0.99, C107 1.43", "H117": "O109 0.99"}, "bader_charges_e": {"Si59": 3.2, "N72": -1.93, "O109": -1.18, "H117": 0.6, "sum over the atoms from the gas": -0.03}, "gap_eV": {"r²SCAN+rVV10": 3.92, "HSE06-D3(BJ)": 4.57}, "dipole_e_Å": 0.4}, {"state": "the saddle", "is": "a saddle", "energy_eV": 0.41, "lengths_Å": {"H117–N72": 1.03, "O109–Si59": 2.4, "O109–H117": 1.78, "N72–Si59": 1.91}, "angles_deg": {"O109–H117–N72": 121, "Si59–N72–H117": 102, "H117–O109–Si59": 67, "N72–Si59–O109": 69}, "imaginary_wavenumber_per_cm": 169, "bonded_neighbours_Å": {"Si59": "N55 1.71, N50 1.72, N49 1.77, N72 1.91, Si69 2.51", "N72": "H90 1.02, H117 1.03, Si69 1.81, Si59 1.91", "O109": "C107 1.40", "H117": "N72 1.03"}, "bader_charges_e": {"Si59": 3.15, "N72": -1.73, "O109": -1.24, "H117": 0.49, "sum over the atoms from the gas": -0.29}, "gap_eV": {"r²SCAN+rVV10": 3.78, "HSE06-D3(BJ)": 4.59}, "dipole_e_Å": 0.2}, {"state": "the path's end", "is": "a minimum", "energy_eV": -1.15, "lengths_Å": {"H117–N72": 1.01, "O109–Si59": 1.66, "O109–H117": 2.98, "N72–Si59": 3.41}, "bonded_neighbours_Å": {"Si59": "O109 1.66, N55 1.71, N50 1.71, N49 1.72", "N72": "H117 1.01, H90 1.01, Si69 1.70", "O109": "C107 1.43, Si59 1.66", "H117": "N72 1.01"}, "bader_charges_e": {"Si59": 3.24, "N72": -1.54, "O109": -1.42, "H117": 0.36, "sum over the atoms from the gas": -0.5}, "gap_eV": {"r²SCAN+rVV10": 3.95, "HSE06-D3(BJ)": 4.57}, "dipole_e_Å": 0.41}], "vibrations_at_its_top": {"method": "r²SCAN+rVV10, harmonic, with imaginary wavenumbers written as negative", "moving_atoms": "C3H10NOSi", "zero_point_energy_less_the_reactants_eV": 0.02, "wavenumbers_per_cm": [3475, 3203, 3146, 3073, 3067, 3064, 3049, 2993, 2980, 2890, 1505, 1488, 1477, 1472, 1463, 1386, 1378, 1360, 1349, 1166, 1158, 1131, 1076, 1011, 970, 955, 917, 894, 819, 807, 734, 681, 660, 516, 502, 477, 426, 385, 336, 327, 291, 267, 216, 133, 109, 75, 51, -151]}, "positions_Å": {"the saddle": "N49 11.14 7.10 11.83; N50 11.64 9.74 11.78; N55 8.93 8.76 12.25; Si59 10.60 8.62 12.58; Si69 12.98 9.38 12.76; N72 11.93 8.50 13.95; H90 12.26 7.59 14.24; C106 8.94 10.72 16.43; C107 9.15 9.63 15.38; C108 9.57 8.32 16.06; O109 10.06 10.06 14.41; H110 9.89 10.95 16.93; H111 8.57 11.63 15.96; H112 8.22 10.42 17.19; H113 8.16 9.42 14.92; H114 9.69 7.51 15.33; H115 10.53 8.44 16.59; H116 8.83 7.99 16.79; H117 11.54 9.11 14.68", "the path's end": "N49 11.12 7.08 11.80; N50 11.59 9.68 12.23; N55 8.83 8.80 12.33; Si59 10.47 8.44 12.62; Si69 13.07 9.32 13.09; N72 13.22 8.63 14.64; H90 13.01 7.65 14.75; C106 10.14 10.03 15.53; C107 9.73 8.59 15.27; C108 9.89 7.72 16.50; O109 10.49 7.99 14.22; H110 11.15 10.09 15.94; H111 10.12 10.61 14.60; H112 9.45 10.49 16.24; H113 8.67 8.59 14.98; H114 9.57 6.70 16.27; H115 10.94 7.69 16.80; H116 9.30 8.10 17.33; H117 12.94 9.15 15.45"}}, {"sort": "condensation of its O–H with the face's N–H group", "equation": "NH₂* + iPrOH → OiPr* + NH₃", "reacting_bonds": {"where_the_path's_search_began": "in place of an NH₂ bonded to one Si, with the molecule's hydrogen going straight to the NH₂", "bonds_to_form": ["H117–N103", "Si71–O109"], "bonds_to_break": ["O109–H117"], "bonds_free_to_break_or_stay": ["Si71–N103"]}, "outcome": "Two saddles were found on the path.", "values": [{"quantity": "barrier, from the bound molecule to the highest saddle", "eV": {"r²SCAN+rVV10": 1.63, "HSE06-D3(BJ)": 1.64, "optB88-vdW": 1.54, "rev-vdW-DF2": 1.49, "ωB97M-V": 1.72, "r²SCAN+rVV10 on a finer k-mesh": 1.63}, "agreement": "The slab's 5 methods with dispersion span 0.23 eV, or 14% of r²SCAN+rVV10's value."}, {"quantity": "energy of the highest saddle, from the reactants apart", "eV": {"r²SCAN+rVV10": 0.71, "HSE06-D3(BJ)": 0.72, "optB88-vdW": 0.59, "rev-vdW-DF2": 0.65, "ωB97M-V": 0.83, "r²SCAN+rVV10 on a finer k-mesh": 0.72}, "agreement": "The slab's 5 methods with dispersion agree on the sign, and span 0.24 eV, or 34% of r²SCAN+rVV10's value."}, {"quantity": "reaction energy with all the products on the surface, from the reactants apart", "eV": {"r²SCAN+rVV10": -1.24, "HSE06-D3(BJ)": -1.25, "optB88-vdW": -1.32, "rev-vdW-DF2": -1.18, "ωB97M-V": -1.26, "r²SCAN+rVV10 on a finer k-mesh": -1.24}, "agreement": "The slab's 5 methods with dispersion agree on the sign, and span 0.14 eV, or 11% of r²SCAN+rVV10's value."}, {"quantity": "reaction energy with the by-product in the gas, from the reactants apart", "eV": {"r²SCAN+rVV10": -0.71, "HSE06-D3(BJ)": -0.72, "optB88-vdW": -0.79, "rev-vdW-DF2": -0.7, "ωB97M-V": -0.74, "r²SCAN+rVV10 on a finer k-mesh": -0.71}, "agreement": "The slab's 5 methods with dispersion agree on the sign, and span 0.09 eV, or 13% of r²SCAN+rVV10's value."}, {"quantity": "desorption energy of the by-product, which includes the surface's relaxation afterwards, with no barrier searched for", "eV": {"r²SCAN+rVV10": 0.53, "HSE06-D3(BJ)": 0.53, "optB88-vdW": 0.53, "rev-vdW-DF2": 0.48, "ωB97M-V": 0.51, "r²SCAN+rVV10 on a finer k-mesh": 0.53}, "agreement": "The slab's 5 methods with dispersion agree on the sign, and span 0.05 eV, or 9% of r²SCAN+rVV10's value."}], "states": [{"state": "saddle 1", "is": "a saddle", "energy_eV": 0.72, "lengths_Å": {"H117–N103": 1.18, "Si71–O109": 2.32, "O109–H117": 1.31, "Si71–N103": 1.85}, "angles_deg": {"O109–H117–N103": 138, "Si71–N103–H117": 89, "H117–O109–Si71": 67, "N103–Si71–O109": 66}, "imaginary_wavenumber_per_cm": 759, "bonded_neighbours_Å": {"Si71": "N66 1.75, N70 1.77, N103 1.85, N58 1.87", "N103": "H105 1.01, H104 1.03, H117 1.18, Si71 1.85", "O109": "C107 1.40", "H117": "N103 1.18"}, "bader_charges_e": {"Si71": 3.14, "N103": -1.48, "O109": -1.24, "H117": 0.57}, "gap_eV": {"r²SCAN+rVV10": 3.81, "HSE06-D3(BJ)": 4.47}, "dipole_e_Å": 0.32}, {"state": "the path's end", "is": "a minimum", "energy_eV": -1.24, "lengths_Å": {"H117–N103": 1.01, "Si71–O109": 1.64, "O109–H117": 3.65, "Si71–N103": 3.97}, "bonded_neighbours_Å": {"Si71": "O109 1.64, N66 1.74, N70 1.77, N58 1.79", "N103": "H117 1.01, H104 1.02, H105 1.02", "O109": "C107 1.44, Si71 1.64", "H117": "N103 1.01"}, "bader_charges_e": {"Si71": 3.2, "N103": -1.13, "O109": -1.41, "H117": 0.34}, "gap_eV": {"r²SCAN+rVV10": 3.73, "HSE06-D3(BJ)": 4.33}, "dipole_e_Å": 0.52}, {"state": "the surface after the step", "is": "a minimum", "lengths_Å": {"Si71–O109": 1.63}, "bonded_neighbours_Å": {"Si71": "O109 1.63, N66 1.75, N70 1.78, N58 1.79", "O109": "C107 1.43, Si71 1.63"}, "bader_charges_e": {"Si71": 3.21, "O109": -1.42}, "gap_eV": {"r²SCAN+rVV10": 3.79, "HSE06-D3(BJ)": 4.42}, "band_edges_from_the_vacuum_eV": {"r²SCAN+rVV10": {"highest_filled": -4.6, "lowest_empty": -0.81}, "HSE06-D3(BJ)": {"highest_filled": -5.23, "lowest_empty": -0.8}}, "dipole_e_Å": 0.44}]}], "rates": {"about": "Rates are by transition-state theory, from each named method's energies on r²SCAN+rVV10's structures, with a value for each temperature. The spread is the range of the methods' logarithms. rev-vdW-DF2 and optB88-vdW are close kin, so their agreement shows little. Gases are ideal, with their translation, rigid rotation, symmetry number and spin. Calculated vibrations are r²SCAN+rVV10's harmonic ones, of the whole molecule and of the surface's light atoms that it engages. A small imaginary one counts as real, and any under 50 cm⁻¹ is raised to that. Estimated vibrations come from a rule of ours, which turns a gas's rigid motions into soft vibrations and is fitted to calculated ones, so their prefactors are only typical ones. On 919 calculated states, most of them outside that fit, it misses the free energy's thermal part by 12% on average (about 13-fold in a rate at 280 °C), and by far more with bulky ligands, so it's shifted to match a like calculated state where there is one. Every site is taken to cover 0.2 nm², to match the calculated one, to ignore its neighbours and to trap each molecule that strikes it while it's empty. Desorption follows from that by detailed balance. “At once” marks a constant over kT/h, about 10¹³ s⁻¹, where this theory fails and no spread is given. A reaction's rate is how fast an unreacted site is converted for good, if that were its only reaction. A product can fall back until its by-product leaves, or until a further step uses it up, which is assumed to take a second. Only the time that a site spends unreacted is counted, so a rate can exceed that step's. The rate includes the wait for a molecule, so it can't exceed the collisions, and methods that all reach that limit may still differ on the barrier. Tunnelling, other conformers and a weakly bound molecule's free gliding are left out, so the spread isn't the whole error. These are single steps on an ideal face, and not rates of growth.", "celsius": [150, 250, 350, 450], "gas_pressure_Pa": 10, "log10_collisions_with_a_site_per_second": [4.5, 4.5, 4.4, 4.4], "the_whole_molecule": {"vibrations": "calculated", "entropy_of_adsorption_J_per_mol_K_at_250_C_and_1_bar": -165, "desorption": {"log10_prefactor_per_second_at_250_C": 16.9, "arrhenius_activation_energy_eV_at_250_C": {"r²SCAN+rVV10": 0.81, "rev-vdW-DF2": 0.74, "optB88-vdW": 0.85, "HSE06-D3(BJ)": 0.81, "ωB97M-V": 0.78}, "log10_rate_constant_per_second": {"r²SCAN+rVV10": [7.3, 9.1, 10.3, 11.2], "rev-vdW-DF2": [8.0, 9.7, 10.9, 11.7], "optB88-vdW": [6.8, 8.7, 10.0, 10.9], "HSE06-D3(BJ)": [7.2, 9.0, 10.3, 11.2], "ωB97M-V": [7.5, 9.3, 10.5, 11.4], "spread": [1.2, 1.0, 0.9, 0.8]}}, "log10_share_of_sites_taken_if_it_did_not_react": {"r²SCAN+rVV10": [-2.7, -4.6, -5.9, -6.8], "rev-vdW-DF2": [-3.5, -5.3, -6.4, -7.3], "optB88-vdW": [-2.3, -4.3, -5.6, -6.5], "HSE06-D3(BJ)": [-2.7, -4.6, -5.9, -6.8], "ωB97M-V": [-3.0, -4.9, -6.1, -7.0], "spread": [1.2, 1.0, 0.8, 0.8]}}, "reactions": [{"equation": "iPrOH → OiPr* + H*, by O–H scission, opening one of the face's Si–N bonds", "note": "By r²SCAN+rVV10 at 450 °C its product mostly falls back, so its rate rests on the assumed further step, and would be higher if that is quicker.", "vibrations": "calculated", "over_its_transition_state_from_the_bound_molecule": {"log10_prefactor_per_second_at_250_C": 11.7, "arrhenius_activation_energy_eV_at_250_C": {"r²SCAN+rVV10": 1.28, "rev-vdW-DF2": 1.23, "optB88-vdW": 1.24, "HSE06-D3(BJ)": 1.36, "ωB97M-V": 1.34}, "log10_rate_constant_per_second": {"r²SCAN+rVV10": [-3.5, -0.6, 1.4, 2.8], "rev-vdW-DF2": [-3.0, -0.2, 1.7, 3.1], "optB88-vdW": [-3.1, -0.2, 1.7, 3.1], "HSE06-D3(BJ)": [-4.5, -1.4, 0.7, 2.2], "ωB97M-V": [-4.2, -1.2, 0.9, 2.4], "spread": [1.5, 1.2, 1.0, 0.9]}}, "log10_reverse_rate_constant_per_second": {"r²SCAN+rVV10": [-5.8, -2.3, 0.0, 1.7], "rev-vdW-DF2": [-4.3, -1.2, 1.0, 2.5], "optB88-vdW": [-5.4, -2.0, 0.3, 1.9], "HSE06-D3(BJ)": [-5.2, -1.9, 0.4, 2.0], "ωB97M-V": [-6.6, -3.0, -0.5, 1.2], "spread": [2.3, 1.8, 1.5, 1.3]}, "log10_rate_of_first_reaching_its_product_per_site_per_second": {"r²SCAN+rVV10": [-6.3, -5.3, -4.5, -4.0], "rev-vdW-DF2": [-6.5, -5.4, -4.7, -4.1], "optB88-vdW": [-5.3, -4.5, -3.9, -3.5], "HSE06-D3(BJ)": [-7.2, -6.0, -5.1, -4.5], "ωB97M-V": [-7.2, -6.0, -5.2, -4.6], "spread": [1.9, 1.5, 1.3, 1.1]}, "log10_rate_per_site_per_second_if_it_were_the_only_reaction": {"r²SCAN+rVV10": [-6.3, -5.3, -4.9, -5.7], "rev-vdW-DF2": [-6.5, -5.5, -5.7, -6.7], "optB88-vdW": [-5.3, -4.5, -4.4, -5.4], "HSE06-D3(BJ)": [-7.2, -6.0, -5.7, -6.6], "ωB97M-V": [-7.2, -6.0, -5.3, -5.8], "spread": [1.9, 1.5, 1.3, 1.3]}}, {"equation": "NH₂* + iPrOH → OiPr* + NH₃", "vibrations": "calculated and estimated", "over_its_transition_state_from_the_bound_molecule": {"log10_prefactor_per_second_at_250_C": 11.7, "log10_rate_constant_per_second": {"r²SCAN+rVV10": [-6.6, -3.1, -0.7, 1.0], "rev-vdW-DF2": [-5.0, -1.8, 0.4, 1.9], "optB88-vdW": [-5.5, -2.2, 0.0, 1.6], "HSE06-D3(BJ)": [-6.7, -3.2, -0.8, 0.9], "ωB97M-V": [-7.7, -4.0, -1.5, 0.4], "spread": [2.7, 2.2, 1.9, 1.5]}}, "log10_rate_per_site_per_second_if_it_were_the_only_reaction": {"r²SCAN+rVV10": [-9.3, -7.7, -6.6, -5.8], "rev-vdW-DF2": [-8.5, -7.1, -6.1, -5.3], "optB88-vdW": [-7.8, -6.5, -5.6, -4.9], "HSE06-D3(BJ)": [-9.4, -7.8, -6.7, -5.8], "ωB97M-V": [-10.7, -8.8, -7.6, -6.6], "spread": [2.9, 2.3, 2.0, 1.7]}}]}, "run_times": ["placing of the adsorbate's starts, by geometry alone: 3 s on 4 vCPUs (Intel Xeon).", "relaxations with a learned potential, and not DFT, 2 runs (117 atoms): 2 to 36 s each on one shared H100.", "anneals by molecular dynamics, and relaxations with a learned potential, and not DFT, 3 runs (113 to 117 atoms): 13 to 74 s each on one shared H100.", "search for poses with the learned potential PET-MAD-S 1.6.0 and D3 (117 atoms): 1,036 s on 16 vCPUs (Intel Xeon).", "r²SCAN+rVV10 relaxation, with the learned potential PET-MAD choosing the steps, 11 runs (105 to 117 atoms): 30 to 102 s each on 16 vCPUs (AMD EPYC, Intel Xeon).", "r²SCAN+rVV10 single point, with a search for lower electronic states, 15 runs (105 to 117 atoms): 33 to 134 s each on 16 vCPUs (AMD EPYC, Intel Xeon).", "r²SCAN+rVV10 relaxation of a molecule in the DFT code, with the learned potential PET-MAD choosing the steps, 2 runs (4 to 12 atoms): 23 to 28 s each on 8 vCPUs (AMD EPYC, Intel Xeon).", "r²SCAN+rVV10 single point of a molecule in the DFT code, with a search for lower electronic states, 4 runs (4 to 12 atoms): 27 to 84 s each on 8 vCPUs (AMD EPYC, Intel Xeon).", "search for the step's paths with the learned potential PET-MAD and D3(BJ), 2 runs (117 atoms): 3,362 to 3,525 s each on 32 vCPUs (AMD EPYC, Intel Xeon).", "first guesses at the step's saddles with the learned potential PET-MAD and D3(BJ), 2 runs (117 atoms): 345 to 379 s each on 16 vCPUs (Intel Xeon).", "searches for saddles and their ends with a learned potential, and not DFT, 6 runs (117 atoms): 21 to 222 s each on one shared H100.", "turning groups about their bonds, with no energies, 2 runs: 2 s each on 4 vCPUs (AMD EPYC).", "checks of the proposed structures with the learned potential PET-MAD and D3(BJ), 2 runs (117 atoms): 227 to 228 s each on 8 vCPUs (AMD EPYC).", "r²SCAN+rVV10 search for saddles and their ends in the DFT code, with the learned potential PET-MAD choosing the steps, 2 runs (117 atoms): 444 to 461 s each on 32 vCPUs (AMD EPYC).", "rev-vdW-DF2 single point of a molecule in the DFT code, with a search for lower electronic states, 2 runs (4 to 12 atoms): 12 to 20 s each on 8 vCPUs (AMD EPYC).", "optB88-vdW single point of a molecule in the DFT code, with a search for lower electronic states, 2 runs (4 to 12 atoms): 20 to 21 s each on 8 vCPUs (AMD EPYC, Intel Xeon).", "HSE06-D3(BJ) single point of a molecule in the DFT code, with a search for lower electronic states, 2 runs (4 to 12 atoms): 12 to 29 s each on 8 vCPUs (AMD EPYC).", "ωB97M-V single point of a molecule in the DFT code, with a search for lower electronic states, 2 runs (4 to 12 atoms): 31 to 65 s each on 8 vCPUs (AMD EPYC).", "rev-vdW-DF2 single point, with a search for lower electronic states (105 atoms): 23 s on 16 vCPUs (AMD EPYC).", "optB88-vdW single point, with a search for lower electronic states (105 atoms): 31 s on 16 vCPUs (AMD EPYC).", "HSE06-D3(BJ) single point, with a search for lower electronic states (105 atoms): 20 s on one H200.", "ωB97M-V single point, with a search for lower electronic states (105 atoms): 26 s on one H200.", "rev-vdW-DF2 single points on 3 structures in the DFT code, with a search for lower electronic states (117 atoms): 133 s on 16 vCPUs (Intel Xeon).", "optB88-vdW single points on 3 structures in the DFT code, with a search for lower electronic states (117 atoms): 330 s on 16 vCPUs (Intel Xeon).", "HSE06-D3(BJ) single points on 3 structures in the DFT code, with a search for lower electronic states (117 atoms): 42 s on one H100.", "ωB97M-V single points on 3 structures in the DFT code, with a search for lower electronic states (117 atoms): 73 s on one H100.", "r²SCAN+rVV10 single points on 3 structures in the DFT code, with a search for lower electronic states (117 atoms): 799 s on 16 vCPUs (Intel Xeon).", "r²SCAN+rVV10 search for saddles and their ends in the DFT code, with the learned potential PET-MAD choosing the steps (117 atoms): 448 s on 16 vCPUs (AMD EPYC).", "rev-vdW-DF2 single points on 5 structures in the DFT code, with a search for lower electronic states (117 atoms): 345 s on 16 vCPUs (Intel Xeon).", "optB88-vdW single points on 5 structures in the DFT code, with a search for lower electronic states (117 atoms): 280 s on 16 vCPUs (Intel Xeon).", "HSE06-D3(BJ) single points on 5 structures in the DFT code, with a search for lower electronic states (117 atoms): 70 s on one H100.", "ωB97M-V single points on 5 structures in the DFT code, with a search for lower electronic states (117 atoms): 113 s on one H100.", "r²SCAN+rVV10 single points on 5 structures in the DFT code, with a search for lower electronic states (117 atoms): 1,230 s on 16 vCPUs (Intel Xeon).", "r²SCAN+rVV10 force constants by finite differences in the DFT code, 9 runs (105 to 117 atoms): 107 to 982 s each on 16 vCPUs (AMD EPYC, Intel Xeon).", "r²SCAN+rVV10 force constants by finite differences in the DFT code (12 atoms): 275 s on 8 vCPUs (AMD EPYC)."]}